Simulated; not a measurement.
{"formula": "CsBiSiS4", "space_group": "P2_1/c", "property": "spin–orbit splittings at the band edges", "method": {"name": "r²SCAN with spin–orbit coupling", "program": "dft", "known_error": "In our tests on 11 semiconductors with no atom heavier than tellurium, r²SCAN's split-off energies were typically 5% under the measured ones (in Carrier and Wei, arXiv:cond-mat/0403409), while its gaps are usually too narrow, and its spin splittings have had only one test against measurement (Sakano et al., arXiv:1205.3005)."}, "notes": ["The bands, and so the gap, were made self-consistent with spin–orbit coupling, with no atom moved.", "The crystal has an inversion, which with time reversal keeps every level twofold, so no band's spins are split.", "Coordinates of k are in the reciprocal axes of the conventional cell.", "The remaining notes are on the crystal's structure and ground state.", "Without spin–orbit coupling, the gap in r²SCAN+rVV10 of a compound of Pb, Bi or Po can be far wider than the real one, as it is in PbTe and Bi₂Te₃.", "With spin–orbit coupling a gap in r²SCAN+rVV10 is usually too narrow, so it needn't be nearer the real one than the gap without."], "values": {"r²SCAN_gap_without_the_coupling_eV": 2.72, "r²SCAN_gap_with_the_coupling_eV": 2.21, "valence_top_at": "near k = (0.08, 0.17, −0.33)", "conduction_bottom_at": "Γ", "valence_spin_splitting_meV": 0, "valence_spin_splitting_coefficient_α_eV_Å": 0, "conduction_spin_splitting_meV": 0, "conduction_spin_splitting_coefficient_α_eV_Å": 0}, "structure": {"cell": {"a": 9.348, "b": 6.856, "c": 12.892, "beta": 109.01}, "sites": [["Cs", "4e", 0.0676, 0.2492, 0.3917], ["Bi", "4e", 0.448, 0.6606, 0.6307], ["Si", "4e", 0.3244, 0.7492, 0.3482], ["S", "4e", 0.1888, 0.7436, 0.4506], ["S", "4e", 0.2844, 0.5172, 0.2341], ["S", "4e", 0.2929, 0.4887, 0.756], ["S", "4e", 0.4406, 0.2169, 0.0533]], "relaxed_in": "r²SCAN+rVV10", "starting_structure": "a measured one from the Crystallography Open Database"}, "ground_state": {"method": "r²SCAN+rVV10", "program": "dft", "energy_above_hull_meV_per_atom": 0, "magnetic_order": "none"}, "notes_on_the_results": {"notes": ["Without the coupling, neither edge is a threefold level that lies clear of the other bands, so no split-off energy is given."]}, "run_times": {"this_property": ["r²SCAN single point (28 atoms, 12 k-points): 29 s on 4 vCPUs (AMD EPYC).", "r²SCAN single point (28 atoms, 48 k-points): 14 s on 16 vCPUs (AMD EPYC).", "r²SCAN single point with band energies, 2 runs (28 atoms, 12 k-points): 11 s (bands at 11 k-points) and 22 s (bands at 59 k-points) on 16 vCPUs (AMD EPYC).", "r²SCAN+SOC single point with band energies (28 atoms, 12 k-points, with a search for the band edges over many further k-points): 34 s on 16 vCPUs (AMD EPYC).", "Together these used 24 vCPU-minutes."]}}